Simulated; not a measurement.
{"material": "amorphous Mg₇₀Ag₁₅Cu₁₅", "nominal_atomic_percent": {"Ag": 15.0, "Cu": 15.0, "Mg": 70.0}, "how_its_cells_were_made": "The learned potential PET-MAD-S 1.6 cooled 6 melts of about 100 atoms (starting temperature 1300 to 1400 K) at 14 to 16 K/ps, with its pressure corrected to DFT's, to 45% of their starting temperature, and then to 300 K in a few ps. VASP, in r²SCAN at one k-point, without spin, then relaxed each glass's atoms and volume at 0 K. So fast a quench leaves more disorder than a real glass has, and the composition may really crystallise or unmix.", "cell": "Number 2 of 6. One cell's values scatter about the glass's.", "atoms_in_the_cell": {"Ag": 15, "Cu": 15, "Mg": 70}, "structure": {"method": "A learned potential's quench, relaxed in r²SCAN by VASP.", "cubic_cell_side_angstrom": 12.443, "positions_angstrom": {"Ag": [[11.6, 9.27, 6.64], [6.06, 11.46, 2.17], [10.22, 0.32, 2.82], [4.15, 3.04, 5.73], [10.41, 6.56, 9.13], [4.19, 6.06, 10.64], [6.5, 9.3, 7.97], [11.99, 6.62, 11.48], [7.62, 10.21, 10.51], [0.36, 1.51, 8.66], [6.55, 4.68, 6.74], [5.76, 3.73, 1.68], [7.62, 3.01, 12.04], [2.29, 3.32, 9.89], [8.62, 7.94, 3.54]], "Cu": [[6.57, 3.68, 4.25], [8.71, 1.7, 7.86], [12.42, 3.58, 4.8], [9.67, 7.27, 6.62], [1.26, 4.3, 2.27], [2.58, 10.53, 11.92], [3.7, 11.99, 1.24], [11.62, 4.4, 0.82], [8.33, 2.95, 5.8], [11.41, 5.12, 3.19], [5.19, 1.66, 9.69], [1.82, 10.22, 4.8], [3.91, 10.73, 3.61], [1.5, 0.07, 0.47], [2.11, 2.56, 4.07]], "Mg": [[6.18, 1.74, 6.97], [11.86, 5.84, 6.73], [3.13, 7.95, 3.69], [10.14, 11.13, 10.6], [9.08, 5.42, 4.77], [11.67, 10.96, 4.38], [9.35, 9.06, 8.53], [5.29, 11.17, 11.6], [8.93, 9.67, 5.75], [9.97, 2.14, 0.6], [0.34, 2.19, 11.7], [11.42, 7.74, 4.31], [3.08, 1.39, 8.1], [7.38, 8.75, 1.0], [7.98, 11.65, 7.95], [2.84, 2.35, 1.25], [7.19, 3.5, 9.43], [7.44, 6.66, 9.11], [4.2, 5.93, 5.73], [9.16, 0.42, 5.47], [4.17, 9.57, 6.23], [1.38, 5.68, 4.49], [10.02, 6.62, 1.42], [4.08, 6.21, 1.03], [10.49, 9.48, 1.85], [5.57, 8.35, 10.89], [3.79, 4.39, 3.32], [3.17, 0.74, 11.06], [1.7, 4.89, 12.05], [0.65, 6.87, 1.69], [10.95, 2.68, 6.89], [8.34, 11.81, 0.49], [1.69, 7.98, 6.54], [8.45, 4.3, 1.99], [12.39, 8.63, 9.18], [10.22, 1.87, 9.95], [7.63, 1.48, 2.94], [4.28, 9.31, 1.24], [5.7, 1.24, 0.48], [9.16, 4.7, 7.69], [6.02, 9.05, 3.75], [1.41, 9.91, 2.04], [8.4, 10.85, 3.27], [3.45, 0.08, 5.63], [6.32, 6.2, 3.09], [12.34, 9.36, 12.02], [1.39, 11.04, 7.31], [9.66, 4.82, 11.3], [1.89, 0.04, 3.15], [1.89, 6.16, 9.05], [0.66, 11.71, 10.33], [4.71, 3.57, 11.46], [7.01, 7.33, 6.06], [4.43, 4.19, 8.4], [6.28, 11.59, 5.27], [7.5, 0.69, 10.38], [12.43, 2.08, 2.33], [10.14, 2.81, 3.92], [11.55, 12.01, 0.67], [0.5, 1.05, 5.62], [9.43, 8.09, 11.32], [6.84, 5.8, 12.16], [11.0, 11.93, 7.76], [12.08, 4.28, 9.51], [4.61, 7.3, 8.21], [2.99, 9.59, 9.42], [1.64, 3.74, 6.91], [2.33, 7.86, 11.69], [5.04, 11.64, 8.51], [4.74, 1.41, 3.41]]}}, "density": {"method": "The volume that VASP's r²SCAN gave after the learned potential's quench.", "known_error": "Against 31 measured amorphous metals it was 3% high on average, and its root-mean-square error in a change was 9%.", "g_per_cm3": 3.68}, "resistivity": {"method": "Calculated by the Kubo–Greenwood formula, in r²SCAN without spin, by our plane-wave PAW DFT code, at 500 eV on a shifted 3×3×3 mesh. The formula's delta function is broadened to a half-width of 0.1 eV at 1/e of its height. The conductivity is averaged over the axes. The structure is VASP's relaxed one, with no thermal motion, so the temperature enters only by the Fermi function. Spin–orbit coupling, localisation beyond the cell, and a real sample's impurities, voids and surfaces are left out.", "known_error": "It narrowly missed our bar on 93 measured amorphous metals with under 40% of Mn, Fe and Co. It was about 10% low on average, and the root-mean-square error of the logarithm was 26% (32% among films), against 53% for one constant. By a split made afterwards, the 71 that are based on transition metals give 21% against 28%, with 83% of clearly different pairs in the right order, where our bar is 85%. All ten that measure over 300 µΩ cm came out at 0.4 to 0.7 of that. Only one of the 93 held nitrogen, and none was a boride or phosphide of an early transition metal.", "cautions": ["Some of these results are doubtful; see the notes after them."], "at_300_k_microohm_cm": 133.0, "at_other_broadenings_microohm_cm": {"0.05 eV": 143.0, "0.2 eV": 82.5, "0.4 eV": 75.0}, "notes_on_the_results": {"cautions": ["In this cell, the program found no broadening at which the conductivity is level at 300 K.", "Halving or doubling the broadening changes it by over a fifth, so it isn't converged.", "Among the checked alloys that were calculated at 100 to 200 µΩ cm, one constant did as well as this method (22%), so a small difference from another such alloy may not be real."]}}, "density_of_states": {"method": "Our sums over the same levels, in r²SCAN without spin, by our plane-wave PAW DFT code, each broadened by exp(−x²/s²) with s = 0.15 eV, and counting both spins.", "known_error": "It wasn't checked against measurements. A measured Sommerfeld coefficient is larger than the bare one, by the electrons' coupling to vibrations and spins.", "at_the_fermi_level_per_ev_and_atom": 0.23}, "run_times": ["r²SCAN ground state and Kubo–Greenwood sums in our DFT code (100 atoms): 210 s on 16 vCPUs (AMD EPYC)."]}